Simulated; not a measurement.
{"series": "Core levels after adsorption of CO2 on monoclinic ZrO₂(-111)", "what_changes": "how the surface is ended", "about": "These values are gathered from the members' own records, and the series may have further members that aren't given here. A pair of members is compared in the methods that have both. The methods disagree on it if two put it in opposite orders, each by more than any stated margin, and it's otherwise too close to tell if one is within that margin. Signs are counted likewise. A percentage is null where the mean size is within the margin. Agreement between methods doesn't show that they're right.", "quantities": [{"quantity": "O 1s binding energy from the clean face's vacuum level, in eV", "methods_and_checks": ["Plane-wave PAW DFT in VASP 6.6.1, as the difference of total energies with and without a core hole, corrected on a surface for the hole's periodic images. Each functional takes the same structure, which r²SCAN+rVV10 in our DFT code relaxed, mostly from a learned potential's proposal. Each element's binding energies are tied to one measured line, so the functionals' agreement on their size shows little, and it's their changes between members that test them. The runs have a frozen core, and on our test molecules r²SCAN's 2p shifts of Al, Si, P and S were on average 6 to 7% larger than all-electron PySCF's, by up to 0.6 eV, and some metals' were off by as large a share or more. A small shift whose initial- and final-state parts nearly cancel can be off by a larger one. A member with unlike atoms of an element gives the sort that its note names. Unless the quantity names an element, that atom can be of another element from one member to the next, as the one that binds comes first. Outside metals each face has its own zero, its vacuum level, so a change of binding energy between faces includes that of their potentials, and spectra wouldn't show it as it stands. Members can differ in their site and coverage, and their own records have the known errors."], "members": [{"member": "bare monoclinic ZrO₂(-111)", "note": "1s of O in CO2, bonded to C, and to Zr of the surface; its sort is unchecked against measurements", "r²SCAN": 536.45, "HSE06": 536.47, "PBEsol": 536.52}, {"member": "hydroxylated monoclinic ZrO₂(-111), with 4.5 bridging OH per nm²", "note": "1s of O in CO2, bonded to C, and to Zr of the surface; its sort is unchecked against measurements", "r²SCAN": 536.57, "HSE06": 536.57, "PBEsol": 536.59}], "agreement": {"margin": 0.1, "all methods": {"on_each_member's_sign": {"agree": 2, "disagree": 0}, "on_each_pair's_order": {"agree": 0, "disagree": 0, "too_close_to_tell": 1}}, "HSE06 against r²SCAN": {"on_each_member's_sign": {"agree": 2, "disagree": 0}, "on_each_pair's_order": {"agree": 0, "disagree": 0, "too_close_to_tell": 1}, "mean_difference": 0.01, "mean_absolute_difference_as_percent_of_the_mean_size": 0.0, "mean_absolute_difference_in_changes_between_members_as_percent_of_their_mean_size": 16.7}, "PBEsol against r²SCAN": {"on_each_member's_sign": {"agree": 2, "disagree": 0}, "on_each_pair's_order": {"agree": 0, "disagree": 0, "too_close_to_tell": 1}, "mean_difference": 0.045, "mean_absolute_difference_as_percent_of_the_mean_size": 0.0, "mean_absolute_difference_in_changes_between_members_as_percent_of_their_mean_size": 41.7}}}, {"quantity": "shift from free CO2's O bonded to C, in eV", "methods_and_checks": ["Plane-wave PAW DFT in VASP 6.6.1, as the difference of total energies with and without a core hole, corrected on a surface for the hole's periodic images. Each functional takes the same structure, which r²SCAN+rVV10 in our DFT code relaxed, mostly from a learned potential's proposal. Each element's binding energies are tied to one measured line, so the functionals' agreement on their size shows little, and it's their changes between members that test them. The runs have a frozen core, and on our test molecules r²SCAN's 2p shifts of Al, Si, P and S were on average 6 to 7% larger than all-electron PySCF's, by up to 0.6 eV, and some metals' were off by as large a share or more. A small shift whose initial- and final-state parts nearly cancel can be off by a larger one. A member with unlike atoms of an element gives the sort that its note names. Unless the quantity names an element, that atom can be of another element from one member to the next, as the one that binds comes first. Outside metals each face has its own zero, its vacuum level, so a change of binding energy between faces includes that of their potentials, and spectra wouldn't show it as it stands. Members can differ in their site and coverage, and their own records have the known errors."], "members": [{"member": "bare monoclinic ZrO₂(-111)", "note": "1s of O in CO2, bonded to C, and to Zr of the surface; counted from free CO2's O bonded to C; its sort is unchecked against measurements", "r²SCAN": -4.99, "HSE06": -4.95, "PBEsol": -4.9}, {"member": "hydroxylated monoclinic ZrO₂(-111), with 4.5 bridging OH per nm²", "note": "1s of O in CO2, bonded to C, and to Zr of the surface; counted from free CO2's O bonded to C; its sort is unchecked against measurements", "r²SCAN": -4.87, "HSE06": -4.85, "PBEsol": -4.84}], "agreement": {"margin": 0.1, "all methods": {"on_each_member's_sign": {"agree": 2, "disagree": 0}, "on_each_pair's_order": {"agree": 0, "disagree": 0, "too_close_to_tell": 1}}, "HSE06 against r²SCAN": {"on_each_member's_sign": {"agree": 2, "disagree": 0}, "on_each_pair's_order": {"agree": 0, "disagree": 0, "too_close_to_tell": 1}, "mean_difference": 0.03, "mean_absolute_difference_as_percent_of_the_mean_size": 0.6, "mean_absolute_difference_in_changes_between_members_as_percent_of_their_mean_size": 16.7}, "PBEsol against r²SCAN": {"on_each_member's_sign": {"agree": 2, "disagree": 0}, "on_each_pair's_order": {"agree": 0, "disagree": 0, "too_close_to_tell": 1}, "mean_difference": 0.06, "mean_absolute_difference_as_percent_of_the_mean_size": 1.2, "mean_absolute_difference_in_changes_between_members_as_percent_of_their_mean_size": 50.0}}}, {"quantity": "C 1s binding energy from the clean face's vacuum level, in eV", "methods_and_checks": ["Plane-wave PAW DFT in VASP 6.6.1, as the difference of total energies with and without a core hole, corrected on a surface for the hole's periodic images. Each functional takes the same structure, which r²SCAN+rVV10 in our DFT code relaxed, mostly from a learned potential's proposal. Each element's binding energies are tied to one measured line, so the functionals' agreement on their size shows little, and it's their changes between members that test them. The runs have a frozen core, and on our test molecules r²SCAN's 2p shifts of Al, Si, P and S were on average 6 to 7% larger than all-electron PySCF's, by up to 0.6 eV, and some metals' were off by as large a share or more. A small shift whose initial- and final-state parts nearly cancel can be off by a larger one. A member with unlike atoms of an element gives the sort that its note names. Unless the quantity names an element, that atom can be of another element from one member to the next, as the one that binds comes first. Outside metals each face has its own zero, its vacuum level, so a change of binding energy between faces includes that of their potentials, and spectra wouldn't show it as it stands. Members can differ in their site and coverage, and their own records have the known errors."], "members": [{"member": "bare monoclinic ZrO₂(-111)", "note": "1s of C in CO2, bonded to 2 O, and to O and Zr of the surface; its own record has a doubt; its sort is unchecked against measurements. Its energy was slow to settle, probably as electrons drifted into a level that the hole pulls down, so every functional's value may include some or all of that transfer.", "r²SCAN": 294.55, "HSE06": 294.86, "PBEsol": 294.36}, {"member": "hydroxylated monoclinic ZrO₂(-111), with 4.5 bridging OH per nm²", "note": "1s of C in CO2, bonded to 2 O, and to O and Zr of the surface; its own record has a doubt; its sort is unchecked against measurements. Its energy was slow to settle, probably as electrons drifted into a level that the hole pulls down, so every functional's value may include some or all of that transfer.", "r²SCAN": 294.39, "HSE06": 294.71, "PBEsol": 294.18}], "agreement": {"margin": 0.1, "all methods": {"on_each_member's_sign": {"agree": 2, "disagree": 0}, "on_each_pair's_order": {"agree": 1, "disagree": 0}}, "HSE06 against r²SCAN": {"on_each_member's_sign": {"agree": 2, "disagree": 0}, "on_each_pair's_order": {"agree": 1, "disagree": 0}, "mean_difference": 0.315, "mean_absolute_difference_as_percent_of_the_mean_size": 0.1, "mean_absolute_difference_in_changes_between_members_as_percent_of_their_mean_size": 6.2}, "PBEsol against r²SCAN": {"on_each_member's_sign": {"agree": 2, "disagree": 0}, "on_each_pair's_order": {"agree": 1, "disagree": 0}, "mean_difference": -0.2, "mean_absolute_difference_as_percent_of_the_mean_size": 0.1, "mean_absolute_difference_in_changes_between_members_as_percent_of_their_mean_size": 12.5}}}, {"quantity": "shift from free CO2's C bonded to 2 O, in eV", "methods_and_checks": ["Plane-wave PAW DFT in VASP 6.6.1, as the difference of total energies with and without a core hole, corrected on a surface for the hole's periodic images. Each functional takes the same structure, which r²SCAN+rVV10 in our DFT code relaxed, mostly from a learned potential's proposal. Each element's binding energies are tied to one measured line, so the functionals' agreement on their size shows little, and it's their changes between members that test them. The runs have a frozen core, and on our test molecules r²SCAN's 2p shifts of Al, Si, P and S were on average 6 to 7% larger than all-electron PySCF's, by up to 0.6 eV, and some metals' were off by as large a share or more. A small shift whose initial- and final-state parts nearly cancel can be off by a larger one. A member with unlike atoms of an element gives the sort that its note names. Unless the quantity names an element, that atom can be of another element from one member to the next, as the one that binds comes first. Outside metals each face has its own zero, its vacuum level, so a change of binding energy between faces includes that of their potentials, and spectra wouldn't show it as it stands. Members can differ in their site and coverage, and their own records have the known errors."], "members": [{"member": "bare monoclinic ZrO₂(-111)", "note": "1s of C in CO2, bonded to 2 O, and to O and Zr of the surface; counted from free CO2's C bonded to 2 O; its own record has a doubt; its sort is unchecked against measurements. Its energy was slow to settle, probably as electrons drifted into a level that the hole pulls down, so every functional's value may include some or all of that transfer.", "r²SCAN": -3.08, "HSE06": -3.05, "PBEsol": -3.02}, {"member": "hydroxylated monoclinic ZrO₂(-111), with 4.5 bridging OH per nm²", "note": "1s of C in CO2, bonded to 2 O, and to O and Zr of the surface; counted from free CO2's C bonded to 2 O; its own record has a doubt; its sort is unchecked against measurements. Its energy was slow to settle, probably as electrons drifted into a level that the hole pulls down, so every functional's value may include some or all of that transfer.", "r²SCAN": -3.23, "HSE06": -3.2, "PBEsol": -3.2}], "agreement": {"margin": 0.1, "all methods": {"on_each_member's_sign": {"agree": 2, "disagree": 0}, "on_each_pair's_order": {"agree": 1, "disagree": 0}}, "HSE06 against r²SCAN": {"on_each_member's_sign": {"agree": 2, "disagree": 0}, "on_each_pair's_order": {"agree": 1, "disagree": 0}, "mean_difference": 0.03, "mean_absolute_difference_as_percent_of_the_mean_size": 1.0, "mean_absolute_difference_in_changes_between_members_as_percent_of_their_mean_size": 0.0}, "PBEsol against r²SCAN": {"on_each_member's_sign": {"agree": 2, "disagree": 0}, "on_each_pair's_order": {"agree": 1, "disagree": 0}, "mean_difference": 0.045, "mean_absolute_difference_as_percent_of_the_mean_size": 1.4, "mean_absolute_difference_in_changes_between_members_as_percent_of_their_mean_size": 20.0}}}, {"quantity": "shift from the substrate's own line, of a surface atom that the species has changed, in eV", "methods_and_checks": ["Plane-wave PAW DFT in VASP 6.6.1, as the difference of total energies with and without a core hole, corrected on a surface for the hole's periodic images. Each functional takes the same structure, which r²SCAN+rVV10 in our DFT code relaxed, mostly from a learned potential's proposal. Each element's binding energies are tied to one measured line, so the functionals' agreement on their size shows little, and it's their changes between members that test them. The runs have a frozen core, and on our test molecules r²SCAN's 2p shifts of Al, Si, P and S were on average 6 to 7% larger than all-electron PySCF's, by up to 0.6 eV, and some metals' were off by as large a share or more. A small shift whose initial- and final-state parts nearly cancel can be off by a larger one. A member with unlike atoms of an element gives the sort that its note names. Unless the quantity names an element, that atom can be of another element from one member to the next, as the one that binds comes first. Outside metals each face has its own zero, its vacuum level, so a change of binding energy between faces includes that of their potentials, and spectra wouldn't show it as it stands. Members can differ in their site and coverage, and their own records have the known errors."], "members": [{"member": "bare monoclinic ZrO₂(-111)", "note": "3d5/2 of surface Zr bonded to 6 O, and to O of the species; its sort is unchecked against measurements", "r²SCAN": 0.08, "HSE06": 0.1, "PBEsol": 0.07}, {"member": "hydroxylated monoclinic ZrO₂(-111), with 4.5 bridging OH per nm²", "note": "3d5/2 of surface Zr bonded to 6 O, and to O and C of the species; its sort is unchecked against measurements", "r²SCAN": 0.4, "HSE06": 0.44, "PBEsol": 0.38}], "agreement": {"margin": 0.1, "all methods": {"on_each_member's_sign": {"agree": 1, "disagree": 0, "too_close_to_tell": 1}, "on_each_pair's_order": {"agree": 1, "disagree": 0}}, "HSE06 against r²SCAN": {"on_each_member's_sign": {"agree": 1, "disagree": 0, "too_close_to_tell": 1}, "on_each_pair's_order": {"agree": 1, "disagree": 0}, "mean_difference": 0.03, "mean_absolute_difference_as_percent_of_the_mean_size": 12.5, "mean_absolute_difference_in_changes_between_members_as_percent_of_their_mean_size": 6.2}, "PBEsol against r²SCAN": {"on_each_member's_sign": {"agree": 1, "disagree": 0, "too_close_to_tell": 1}, "on_each_pair's_order": {"agree": 1, "disagree": 0}, "mean_difference": -0.015, "mean_absolute_difference_as_percent_of_the_mean_size": 6.3, "mean_absolute_difference_in_changes_between_members_as_percent_of_their_mean_size": 3.1}}}]}